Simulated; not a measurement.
{"formula": "MgNi2O4", "space_group": "I4_1/a", "property": "relaxed structure and formation energy", "method": {"name": "r²SCAN", "program": "dft", "known_error": "On oxides and halides in our tests, it missed measured formation enthalpies by 0.07 eV per atom and volumes by 1% on average. Its competing phases and elements may have used one too. Put on one zero, their energies agreed within 0.13 meV per atom in nine of ten, but about one magnetic run in fifty ended in another state."}, "notes": ["A learned potential took the relaxation's first steps, and DFT finished it. No distortion of lower symmetry was looked for, except any that an order of spins or orbitals brings, so the crystal may be unstable against one.", "The hull is built from a list of measured and predicted phases of these elements, in the same method. Most of those were relaxed by a learned potential and then loosely by DFT, which in a few left the potential's cell as it was.", "In our tests the cohesive energies of 22 transition metals missed by 0.4 eV per atom on average, and a compound carries its elements' errors in proportion.", "The formation energy is relative to hcp Mg, ferromagnetic fcc Ni and O₂ molecules.", "The relaxed crystal is itself among the listed phases, one from the Materials Project.", "r²SCAN can choose the wrong magnetic order, or give one to a crystal that really has none."], "caution": "Some of these results are doubtful; see the notes after them.", "structure": {"origin_choice": 2, "cell": {"a": 5.855, "c": 8.057}, "sites": [["Mg", "4a", 0, 0.25, 0.125], ["Ni", "8d", 0, 0, 0.5], ["O", "16f", 0.0269, 0.0217, 0.7334]], "relaxed_in": "r²SCAN", "before_relaxation": {"source": "a calculated one from the Materials Project", "space_group": "I4_1/a", "origin_choice": 2, "cell": {"a": 5.855, "c": 8.068}, "sites": [["Mg", "4a", 0, 0.25, 0.125], ["Ni", "8d", 0, 0, 0.5], ["O", "16f", 0.0261, 0.0223, 0.7335]]}}, "values": {"formation_energy_eV_per_atom": -1.62, "energy_above_hull_meV_per_atom": 22, "cohesive_energy_eV_per_atom": 4.82, "band_gap_eV": 0.24, "gap_is_direct": false, "least_direct_gap_eV": 0.68, "density_g_per_cm3": 4.95, "volume_Å3_per_atom": 9.86, "magnetic_order": "ferromagnetic", "kind_of_order_is_decided_in_this_method": true, "net_moment_μB_per_formula_unit": 2.0, "dimensions_of_bonding": 3, "is_polar": false, "nearest_neighbours_Å": {"Ni–O": 1.87, "Mg–O": 1.96}, "neighbours": {"Mg": "4 O at 1.96 Å [MgO₄ tetrahedron]", "Ni": "6 O (2 at 1.87, 2 at 1.89 and 2 at 2.11 Å) [NiO₆ octahedron, uneven bonds, angles 80 to 100°]", "O": "3 Ni (1 at 1.87, 1 at 1.89 and 1 at 2.11 Å) and 1 Mg at 1.96 Å"}, "shortest_distances_of_other_pairs_Å": {"Ni–Ni": 2.89, "Mg–Ni": 3.36, "Mg–Mg": 3.55}, "lowest_mixture_of_other_formulas": [{"formula": "Ni2O3", "space_group": "R-3c", "share_of_atoms": 0.476, "formation_energy_eV_per_atom": -1.069, "structure_is_by_analogy": true}, {"formula": "Mg6NiO8", "space_group": "Fm-3m", "share_of_atoms": 0.357, "formation_energy_eV_per_atom": -2.605, "structure_is_by_analogy": true}, {"formula": "Ni3O4", "space_group": "Fd-3m", "share_of_atoms": 0.167, "formation_energy_eV_per_atom": -1.127, "structure_is_by_analogy": true}], "energy_above_that_mixture_meV_per_atom": 7}, "notes_on_the_results": {"notes": ["The crystal lies 22 meV per atom above another structure of this formula, one from our own calculations in space group Imma. That structure has a formation energy of −1.642 eV per atom and 9.9 Å³ per atom, and is listed with 14 atoms in its primitive cell. On its own mesh of k-points, that structure's gap is 0.8 eV in r²SCAN (a full calculation may find another magnetic order, and a gap that differs by about 1 eV).", "The gap depends on the magnetic order: on the k-points of the final runs in r²SCAN, an order with opposed spins at +2.3 meV per Ni has a gap about 0.4 eV wider than the given order's.", "The band gap is indirect, from Γ to a point near k = (0.7, 0.27, 0). Both edges of the gap belong to the majority spin. The least direct gap within one spin lies at a point near k = (0.24, 0.63, 0). Here k is in the reciprocal axes of the conventional cell.", "Without a U, the gap in r²SCAN of a compound with moments on an open d shell can be several times too narrow."]}, "run_times": {"relaxation_and_ground_state": ["The learned potential PET-OMat, first guess at the structure, which DFT may not use (14 atoms): 7 s on 4 vCPUs (Intel Xeon).", "r²SCAN single point, 5 runs (14 atoms): from 10 s (5×5×5 k-mesh, light settings) to 33 s (5×5×5 k-mesh, spin-polarised, light settings) on 4 vCPUs, summing to 90 s.", "r²SCAN single point, 11 runs (spin-polarised): from 7 s (14 atoms, 5×5×5 k-mesh, light settings) to 22 s (28 atoms, 64 k-points, light settings) on 16 vCPUs (AMD EPYC), summing to 2.4 min.", "r²SCAN relaxation, 2 runs (spin-polarised): 11 s (14 atoms, 5×5×5 k-mesh, 8 steps) and 22 s (28 atoms, 64 k-points, 5 steps) on 16 vCPUs (AMD EPYC).", "r²SCAN single point with band energies, 3 runs (14 atoms, 300 k-points, spin-polarised): from 11 s (bands at 23 k-points) to 22 s (bands at 150 k-points) on 16 vCPUs (AMD EPYC), summing to 45 s.", "Together these used 66 vCPU-minutes."]}}